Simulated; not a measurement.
{"material": "amorphous SiO₂/largely crystalline HfO₂ with an oxide layer of Cs", "family": "dipole layers between amorphous silica and largely crystalline hafnia", "design": {"dopant": "Cs", "codopant": null, "share": 50}, "added_cations_1e14_per_cm2": {"Cs": 7.26}, "method": "Learned potentials made this structure. NEP89 quenched the two films, and PET-MAD relaxed them, and then, with every mass set to 25 u, melted the middle of the stack at 5000 K, held it at 3200 K for 4.5 ps, cooled it to 1400 K in 9 ps and then to 100 K, and relaxed it. r²SCAN at 500 eV (PAW, Γ point, dipole correction) then relaxed it for up to 12 steps, towards 0.12 eV/Å. Atoms tagged 0 stayed where the potentials put them, and those tagged 2 moved as one body. The undoped stacks' and crystalline oxides' values were calculated beforehand in the DFT code, with the same PAW files. A threshold shift is the vacuum step of a blank, which is the same stack with a layer of HfO₂, less this stack's.", "check_against_measurements": "This method missed its check: for six elements, differences between mean shifts were 0.32 V off, where 0.25 was allowed and predicting no change gives 0.44. That supports a large change's direction, and not its size. The other quantities are unchecked. No measured shift was compared for Cs.", "limits": "There is no silicon channel, gate metal or fixed charge, and the layer was put at the interface by hand. The potentials have no explicit long-range electrostatics. PET-MAD's energies favour large dipoles more than r²SCAN's do, so it probably exaggerates differences between layers. The slab's free faces can set its gap. The melt's height is fixed by an assumed volume for each oxide, which the added thickness mostly repeats.", "note": "This is one small glass. Its step scatters from glass to glass by 0.6 to 1.2 V, depending on the layer, so only the mean of many is a prediction. A state's shares are as the DFT code divides it among the atoms, and another division would give other shares.", "zero_of_the_shifts": "The blank only adds HfO₂ to HfO₂, which should shift nothing, yet its vacuum step lies 0.26 ± 0.05 V from that of the stack with no layer, for an unknown cause. So the zero of these shifts is unsure by about that much, and those from the blank were mostly more negative than the measured ones.", "threshold_shift_of_all_cells_V": {"mean": -2.41, "standard_error": 0.131, "cells": 118, "mean_from_the_stack_with_no_layer": -2.133}, "r2SCAN": {"vacuum_step_hafnia_less_silica_eV": -0.321, "slab_gap_eV": 3.526, "highest_filled_state_shares": {"O": 0.92, "Si": 0.03, "Hf": 0.0, "Cs": 0.05}, "lowest_empty_state_shares": {"O": 0.58, "Si": 0.14, "Hf": 0.01, "Cs": 0.27}, "threshold_shift_V": -0.824, "largest_force_left_eV_per_angstrom": 0.115, "dopants": {"Cs": {"effective_coordination_number": 4.95, "oxygen_bond_angstrom": 3.04, "share_of_its_oxygens_on_Si": 0.52, "share_of_its_oxygens_on_Hf": 0.48}}, "Si_O_Si_bridges": 46, "oxygens_on_one_Si": 4, "O_O_bonds": 0}, "structure_from_the_learned_potentials": {"cell_angstrom": [10.5, 10.5, 30.0], "elements": "O O O O O O O O O Si O O Si Si O Si Si Si O O O O O O O Si O O O O O Si O O O O O O O O O O Si Si Si O Si O O O Si O O O Si Si O O Si Si Si O Si O Si Si O O Si O Si Si O Hf O O Hf Hf Hf O O Hf Hf O O O O Hf O O O O Hf Hf Hf Hf Hf O O O O Hf Hf O O O Hf O Hf O O O Hf Hf O O Hf O O Hf O Hf O O O Hf Hf O O O O O O Hf O O O O O O O O O O O Cs Cs Cs Cs Cs O O Cs Cs Cs O", "tags": "011011101101010001010010001001110010000111001101111111010001000001001111211122121221111211221111112221122222122211212222221212211111221222121111111111111111", "positions_angstrom": [[2.528, 2.356, 7.564], [2.937, 8.04, 10.701], [9.461, 0.528, 10.433], [9.384, 2.866, 5.291], [2.503, 2.468, 12.074], [0.634, 4.434, 11.53], [9.848, 10.163, 13.056], [5.701, 1.542, 7.949], [4.081, 2.061, 10.008], [1.685, 7.915, 9.701], [9.777, 0.232, 5.56], [0.839, 6.704, 10.359], [1.121, 2.605, 8.338], [9.362, 0.772, 12.077], [4.651, 5.591, 5.021], [5.046, 5.304, 8.175], [5.757, 1.38, 6.336], [9.806, 9.691, 9.608], [10.267, 6.33, 7.376], [6.792, 3.717, 12.571], [6.161, 8.542, 7.678], [0.676, 4.146, 8.181], [6.111, 8.791, 14.866], [8.3, 8.687, 6.009], [2.06, 7.514, 8.162], [2.782, 2.344, 5.945], [3.401, 10.469, 11.518], [6.246, 7.569, 5.236], [6.214, 5.723, 7.143], [9.033, 8.533, 10.406], [0.892, 9.316, 9.708], [10.246, 5.65, 10.87], [2.756, 3.814, 5.257], [6.211, 10.37, 5.862], [6.678, 2.133, 10.322], [10.495, 1.789, 7.496], [9.468, 9.701, 8.015], [2.093, 6.323, 5.852], [4.251, 1.66, 5.723], [5.212, 9.081, 10.06], [1.149, 2.289, 9.908], [7.022, 7.151, 10.032], [6.706, 8.83, 6.182], [8.045, 3.649, 5.877], [4.105, 9.025, 11.263], [5.111, 1.744, 12.404], [3.29, 5.213, 5.84], [4.666, 8.366, 12.603], [10.325, 2.141, 12.259], [4.785, 6.66, 9.022], [3.772, 1.542, 11.517], [5.477, 4.036, 9.051], [7.831, 1.26, 12.452], [9.13, 6.375, 11.816], [1.117, 7.121, 6.89], [6.656, 2.289, 11.963], [1.428, 1.684, 5.296], [7.371, 4.934, 5.049], [9.78, 4.975, 8.142], [1.015, 2.82, 11.433], [6.162, 5.963, 5.538], [6.855, 2.518, 5.901], [9.676, 9.382, 6.444], [8.59, 4.231, 7.317], [10.389, 1.69, 5.864], [5.864, 7.9, 9.151], [3.717, 4.89, 7.37], [0.492, 8.458, 6.199], [5.979, 7.874, 13.591], [9.306, 5.143, 9.655], [5.496, 2.417, 9.281], [8.07, 7.556, 11.242], [3.559, 9.158, 24.979], [3.369, 4.396, 19.453], [1.846, 5.773, 19.174], [5.752, 8.022, 19.029], [1.81, 2.757, 24.549], [1.811, 8.006, 24.546], [8.694, 1.533, 20.819], [7.062, 6.717, 24.915], [0.323, 8.139, 20.402], [3.559, 5.342, 23.448], [5.31, 8.005, 24.547], [5.33, 5.246, 19.455], [7.184, 5.552, 21.284], [3.561, 7.91, 20.63], [9.169, 3.196, 19.906], [0.064, 0.093, 23.448], [8.763, 5.632, 19.19], [5.698, 0.474, 19.08], [0.058, 3.908, 24.972], [5.309, 9.473, 23.159], [1.879, 6.931, 20.87], [5.319, 6.907, 20.716], [5.304, 1.296, 20.897], [10.373, 9.577, 18.939], [5.107, 2.214, 17.903], [0.206, 9.286, 17.126], [0.061, 6.718, 24.915], [3.562, 1.468, 24.921], [1.811, 4.222, 23.157], [7.248, 4.264, 19.612], [0.08, 4.505, 19.13], [8.813, 9.476, 23.155], [1.812, 1.495, 22.967], [8.814, 6.747, 22.961], [8.81, 2.755, 24.542], [0.061, 9.16, 24.973], [7.062, 9.36, 19.653], [7.058, 3.906, 24.968], [5.307, 1.494, 22.961], [7.062, 1.466, 24.912], [8.873, 6.94, 20.767], [1.88, 1.374, 20.694], [5.31, 6.744, 22.963], [8.707, 0.323, 19.212], [5.309, 2.756, 24.542], [8.81, 4.225, 23.154], [8.816, 1.497, 22.959], [0.06, 5.341, 23.447], [1.813, 6.744, 22.964], [7.061, 0.09, 23.446], [4.771, 1.332, 16.309], [3.56, 3.909, 24.974], [3.501, 5.426, 21.322], [7.059, 5.342, 23.447], [3.56, 0.091, 23.452], [0.032, 0.671, 21.291], [6.833, 2.686, 20.798], [4.068, 2.498, 19.916], [3.736, 3.702, 17.637], [3.542, 0.362, 21.36], [1.813, 9.47, 23.155], [8.812, 8.008, 24.543], [1.585, 3.223, 19.93], [3.56, 6.717, 24.919], [0.061, 1.467, 24.918], [5.308, 4.223, 23.152], [8.649, 8.275, 19.13], [7.061, 9.158, 24.972], [7.073, 0.194, 21.331], [7.084, 8.062, 21.188], [6.732, 3.343, 17.885], [1.548, 0.288, 19.129], [0.024, 4.089, 17.33], [4.365, 5.334, 11.662], [1.443, 1.832, 16.49], [3.672, 9.12, 17.406], [8.889, 4.388, 14.207], [7.67, 0.404, 15.429], [5.814, 6.325, 13.909], [0.028, 5.666, 21.286], [4.679, 3.859, 14.811], [0.981, 8.515, 14.352], [7.202, 6.781, 16.741], [7.274, 8.102, 12.505]]}, "structure_after_r2SCAN": {"cell_angstrom": [10.5, 10.5, 30.0], "elements": "O O O O O O O O O Si O O Si Si O Si Si Si O O O O O O O Si O O O O O Si O O O O O O O O O O Si Si Si O Si O O O Si O O O Si Si O O Si Si Si O Si O Si Si O O Si O Si Si O Hf O O Hf Hf Hf O O Hf Hf O O O O Hf O O O O Hf Hf Hf Hf Hf O O O O Hf Hf O O O Hf O Hf O O O Hf Hf O O Hf O O Hf O Hf O O O Hf Hf O O O O O O Hf O O O O O O O O O O O Cs Cs Cs Cs Cs O O Cs Cs Cs O", "tags": "011011101101010001010010001001110010000111001101111111010001000001001111211122121221111211221111112221122222122211212222221212211111221222121111111111111111", "positions_angstrom": [[2.528, 2.356, 7.564], [2.953, 8.058, 10.677], [9.447, 0.529, 10.42], [9.384, 2.866, 5.291], [2.531, 2.499, 12.055], [0.631, 4.426, 11.539], [9.831, 10.117, 13.013], [5.701, 1.542, 7.949], [4.097, 2.07, 9.992], [1.686, 7.916, 9.703], [9.777, 0.232, 5.56], [0.851, 6.688, 10.348], [1.121, 2.605, 8.338], [9.367, 0.763, 12.072], [4.651, 5.591, 5.021], [5.046, 5.304, 8.175], [5.757, 1.38, 6.336], [9.812, 9.692, 9.608], [10.267, 6.33, 7.376], [6.79, 3.748, 12.521], [6.161, 8.542, 7.678], [0.676, 4.146, 8.181], [6.184, 8.834, 14.819], [8.3, 8.687, 6.009], [2.06, 7.514, 8.162], [2.782, 2.344, 5.945], [3.392, 10.496, 11.48], [6.246, 7.569, 5.236], [6.214, 5.723, 7.143], [9.044, 8.508, 10.366], [0.894, 9.317, 9.698], [10.251, 5.644, 10.873], [2.756, 3.814, 5.257], [6.211, 10.37, 5.862], [6.706, 2.128, 10.303], [10.495, 1.789, 7.496], [9.468, 9.701, 8.015], [2.093, 6.323, 5.852], [4.251, 1.66, 5.723], [5.21, 9.106, 10.031], [1.154, 2.289, 9.906], [7.016, 7.151, 10.022], [6.706, 8.83, 6.182], [8.045, 3.649, 5.877], [4.108, 9.059, 11.24], [5.141, 1.736, 12.37], [3.29, 5.213, 5.84], [4.703, 8.426, 12.569], [10.361, 2.106, 12.257], [4.781, 6.668, 9.004], [3.79, 1.559, 11.501], [5.488, 4.037, 9.039], [7.853, 1.289, 12.453], [9.134, 6.378, 11.807], [1.117, 7.121, 6.89], [6.68, 2.304, 11.943], [1.428, 1.684, 5.296], [7.371, 4.934, 5.049], [9.78, 4.975, 8.142], [1.028, 2.817, 11.434], [6.162, 5.963, 5.538], [6.855, 2.518, 5.901], [9.676, 9.382, 6.444], [8.59, 4.231, 7.317], [10.389, 1.69, 5.864], [5.859, 7.906, 9.151], [3.717, 4.89, 7.37], [0.492, 8.458, 6.199], [6.005, 7.923, 13.548], [9.312, 5.136, 9.656], [5.514, 2.422, 9.281], [8.081, 7.555, 11.221], [3.385, 9.278, 24.771], [3.2, 4.502, 19.24], [1.674, 5.876, 18.947], [5.558, 8.141, 18.833], [1.636, 2.877, 24.34], [1.637, 8.126, 24.338], [8.511, 1.656, 20.618], [6.888, 6.837, 24.707], [0.157, 8.248, 20.225], [3.385, 5.462, 23.24], [5.136, 8.125, 24.339], [5.174, 5.36, 19.254], [7.022, 5.661, 21.075], [3.377, 8.018, 20.454], [9.004, 3.308, 19.696], [-0.11, 0.212, 23.24], [8.602, 5.747, 18.984], [5.533, 0.592, 18.874], [-0.116, 4.028, 24.764], [5.135, 9.592, 22.951], [1.703, 7.023, 20.666], [5.13, 7.015, 20.521], [5.126, 1.409, 20.694], [10.184, 9.729, 18.819], [4.966, 2.325, 17.719], [-0.054, 9.438, 16.996], [-0.113, 6.838, 24.707], [3.388, 1.588, 24.713], [1.637, 4.341, 22.949], [7.096, 4.374, 19.426], [-0.086, 4.618, 18.906], [8.639, 9.596, 22.947], [1.638, 1.615, 22.759], [8.64, 6.867, 22.753], [8.636, 2.875, 24.333], [-0.113, 9.28, 24.765], [6.877, 9.463, 19.464], [6.884, 4.026, 24.76], [5.133, 1.613, 22.753], [6.888, 1.586, 24.704], [8.704, 7.046, 20.571], [1.716, 1.495, 20.488], [5.136, 6.864, 22.755], [8.509, 0.46, 19.006], [5.135, 2.876, 24.334], [8.636, 4.345, 22.946], [8.642, 1.616, 22.751], [-0.114, 5.461, 23.238], [1.639, 6.863, 22.755], [6.887, 0.21, 23.238], [4.65, 1.419, 16.137], [3.386, 4.029, 24.766], [3.328, 5.526, 21.102], [6.885, 5.462, 23.238], [3.386, 0.211, 23.244], [-0.144, 0.766, 21.051], [6.663, 2.797, 20.59], [3.894, 2.616, 19.713], [3.601, 3.823, 17.426], [3.369, 0.486, 21.151], [1.639, 9.59, 22.947], [8.638, 8.128, 24.335], [1.414, 3.334, 19.697], [3.386, 6.836, 24.71], [-0.113, 1.587, 24.71], [5.134, 4.343, 22.944], [8.479, 8.396, 18.968], [6.887, 9.278, 24.764], [6.896, 0.309, 21.124], [6.888, 8.174, 20.997], [6.589, 3.46, 17.676], [1.396, 0.416, 18.92], [-0.143, 4.216, 17.092], [4.386, 5.396, 11.631], [1.284, 1.878, 16.273], [3.494, 9.237, 17.198], [8.765, 4.372, 14.347], [7.674, 0.461, 15.506], [5.802, 6.373, 13.838], [-0.142, 5.773, 21.071], [4.54, 3.89, 14.677], [0.166, 8.104, 14.573], [6.778, 6.686, 16.675], [7.305, 8.133, 12.473]]}, "run_times": ["melt and quench of 2 cells with the learned potential PET-MAD, 64 runs (156 atoms): 2,062 to 5,764 s each on 4 vCPUs (AMD EPYC, Intel Xeon).", "r²SCAN relaxation, 125 runs (156 atoms): 145 to 1,074 s each on 16 vCPUs (AMD EPYC, Intel Xeon).", "HSE06 single point, 4 runs (156 atoms): 440 to 993 s each on 16 vCPUs (AMD EPYC, Intel Xeon)."]}